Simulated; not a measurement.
{"formula": "PbTiO3", "space_group": "C2/m", "property": "one free layer's structure and bands, and the energy to peel it off the crystal", "method": {"name": "r²SCAN+rVV10, with HSE06 for the gap that is marked so", "program": "dft", "known_error": "In our tests its exfoliation energies lay within the wide scatter of measurements for three crystals and 35% under the one measurement for a fourth, the gaps of 11 monolayers were on average a fifth narrower than tunnelling spectra give on a substrate (which itself narrows them), and the ionisation energies of three dichalcogenides were within 0.15 eV of the usual values on a substrate, so that with the narrow gaps their affinities came out 0.4 to 0.6 eV too large, while wide-gap BN's ionisation energy was 1.5 eV too small. Those tests were all without HSE06."}, "notes": ["Energies are for each Å² that the layer has in the crystal.", "The layer's other figures leave out spin–orbit coupling.", "The layer was relaxed with about 14 Å of vacuum between its images, keeping its symmetry, and wasn't tested for distortions or unstable vibrations. Its cell is converged to about 0.3% by its stress, with any steps made between relaxations in fixed cells.", "The space group and the ground state are the bulk crystal's, as are the sizes of the errors in the later notes, though their warnings about the method hold for the layer too.", "The remaining notes are on the crystal's structure and ground state.", "The gap in r²SCAN+rVV10 is typically 20 to 30% too narrow, by our tests."], "caution": "Some of these results are doubtful; see the notes after them.", "values": {"exfoliation_energy_meV_per_Å2": 38.7, "exfoliation_energy_meV_per_atom": 75, "exfoliation_energy_without_relaxing_the_layer_meV_per_Å2": 50.7, "layer_band_gap_eV": 3.34, "layer_gap_is_direct": true, "layer_valence_top_at": "Γ", "layer_conduction_bottom_at": "Γ", "layer_band_gap_hse06_eV": 4.18, "layer_band_gap_with_spin_orbit_eV": 3.25, "layer_ionisation_energy_eV": 5.38, "layer_electron_affinity_eV": 2.03, "layer_magnetic_order": "none", "layer_thickness_between_outermost_nuclei_Å": 5.24, "layer_strain_when_freed_percent": {"least": -3.3, "greatest": -1.1}, "layer_spacing_in_the_crystal_Å": 7.08, "shortest_contact_between_layers_Å": 2.92}, "structure": {"free_layer": {"layer_group_in_its_standard_setting": "c2/m11", "cell": {"a": 3.78, "b": 5.233, "gamma": 111.17}, "columns": ["element", "x", "y", "height_Å"], "atoms": [["Pb", 0.9384, 0.8769, -2.618], ["Pb", 0.0616, 0.1231, 2.618], ["Ti", 0.6505, 0.3009, -0.679], ["Ti", 0.3495, 0.6991, 0.679], ["O", 0.7153, 0.4307, -2.335], ["O", 0.4603, 0.9206, -1.272], ["O", 0.166, 0.332, -0.285], ["O", 0.834, 0.668, 0.285], ["O", 0.5397, 0.0794, 1.272], ["O", 0.2847, 0.5693, 2.335]], "relaxed_in": "r²SCAN+rVV10"}, "bulk_crystal": {"cell": {"a": 10.094, "b": 3.822, "c": 7.17, "beta": 98.97}, "sites": [["Pb", "4i", 0.1122, 0, 0.3585], ["Ti", "4i", 0.3642, 0, 0.0884], ["O", "4i", 0.1664, 0, 0.9621], ["O", "4i", 0.3317, 0, 0.3319], ["O", "4i", 0.4427, 0, 0.8319]], "relaxed_in": "r²SCAN+rVV10", "starting_structure": "a calculated one from the Alexandria database"}}, "ground_state": {"method": "r²SCAN+rVV10", "program": "dft", "energy_above_hull_meV_per_atom": 66, "magnetic_order": "none"}, "notes_on_the_results": {"notes": ["Where the edges lie is less sure than the gap, since other valleys may come close.", "In HSE06, by the DFT code, at the same positions and without spin–orbit coupling, the layer's gap is 4.18 eV, direct or nearly so. The crystal's gap in HSE06 is 3.54 eV.", "In the DFT code's r²SCAN+rVV10, the layer's gap is 3.25 eV with spin–orbit coupling and 3.34 eV without.", "The shortest contact between the crystal's layers is Pb–O, which may be partly a chemical bond, unlike those in the van der Waals crystals of our tests.", "The longer bonds between the layers would make the crystal count as three-dimensional if all were about 0.1 Å shorter, so calling it layered says little about how firmly the layers hold.", "The remaining notes are on the crystal's structure and ground state.", "The crystal lies 66 meV per atom above another structure of this formula, a measured one (COD 2107521) in space group P4mm."]}, "run_times": {"this_property": ["r²SCAN+rVV10 single point, 9 runs (10 atoms): from 7 s to 10 s (both of those: 144 k-points) on 4 vCPUs (AMD EPYC), summing to 75 s.", "r²SCAN+rVV10 relaxation in a fixed cell, 5 runs (10 atoms, 36 k-points, cell with vacuum): from 7 s (6 steps) to 11 s (7 steps) on 16 vCPUs (AMD EPYC), summing to 43 s.", "r²SCAN+rVV10 single point with band energies, 2 runs (10 atoms, bands at 60 k-points, cell with vacuum): 9 s (24 k-points) and 11 s (36 k-points) on 16 vCPUs (AMD EPYC).", "r²SCAN+rVV10 single point with band energies, 2 runs (10 atoms, bands at 21 k-points, cell with vacuum): 11 s (36 k-points) and 11 s (24 k-points) on 4 vCPUs (AMD EPYC).", "HSE06 single point with band energies, 2 runs (10 atoms): 16 s (25 k-points, bands at 4 k-points, cell with vacuum) and 17 s (72 k-points, bands at 6 k-points) on 16 vCPUs (AMD EPYC).", "r²SCAN+rVV10+SOC single point with band energies (10 atoms, 20 k-points, bands at 11 k-points, cell with vacuum): 9 s on 16 vCPUs (AMD EPYC).", "Together these used 34 vCPU-minutes."]}}